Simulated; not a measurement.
{"formula": "CdInAsS", "space_group": "R3m", "property": "point defect", "of": {"defect": "Li on Cd's site"}, "method": {"name": "r²SCAN+rVV10 supercell at one k-point, searched from several starting structures in PBEsol, corrected for its size, and set against HSE06's band edges", "program": "VASP 6.6.1, with our DFT code for the band edges and the permittivity, and pydefect 0.10.1 for the correction", "known_error": "Twenty-four acceptors' levels were 0.26 eV from measured ones on average, and mostly too deep; formation energies were 0.5 eV off for Schottky and Frenkel pairs, nearly all in halides, and a like calculation of neutral oxygen vacancies was 0.8 eV off."}, "notes": ["Charges from +1 to −1 were calculated, in a supercell of 48 atoms whose images lie 11.2 Å apart. There, at one mean-value k-point, away from Γ, VASP relaxed nine defect structures with PBEsol, and then, with r²SCAN+rVV10, the best at each charge that the defect held. A relaxation stops, often at its first step in the second functional, once it is predicted to gain under 4 meV more in the first or 8 meV in the second, and that gain is counted. One that runs out of steps may have up to 50 meV left. The size correction (after Kumagai and Oba) uses a static permittivity of 11.4 to 12.4 by axis.", "Only the nearest neighbours are listed, so longer bonds may be left out."], "caution": "Some of these results are doubtful; see the notes after them.", "structure": {"cell": {"a": 4.232, "c": 20.628}, "sites": [["Cd", "3a", 0, 0, 0], ["In", "3a", 0, 0, 0.4981], ["As", "3a", 0, 0, 0.8733], ["S", "3a", 0, 0, 0.3753]], "relaxed_in": "r²SCAN+rVV10", "starting_structure": "a calculated one, made by putting other elements into a structure from the Materials Project or the Crystallography Open Database and relaxing it with the learned potential PET-OMat"}, "values": {"host_band_gap_eV": 0.91, "stable_charges": [0, -1], "transition_levels": [{"charges": "0/-1", "above_valence_band_eV": 0.04, "below_conduction_band_eV": 0.88, "kind": "shallow acceptor"}], "formation_energy_with_fermi_level_at_valence_band_top_eV": {"0": 1.03, "-1": 1.06}, "formation_energy_with_fermi_level_in_mid_gap_eV": 0.61, "growth_for_these_energies": {"favours_the_defect": "most", "chemical_potentials_from_elements_at_0_K_eV": {"Li": -1.76, "Cd": -0.57}, "in_equilibrium_with": ["the phases into which the crystal would decompose, in its place", "elemental As", "solid InAs from the Materials Project", "solid CdS from the Materials Project", "solid Li₂S from the Materials Project", "solid LiInS₂ from the Materials Project"]}}, "ground_state": {"method": "r²SCAN+rVV10", "program": "our DFT code", "energy_above_hull_meV_per_atom": 20, "magnetic_order": "none"}, "notes_on_the_results": {"notes": ["Aligned by the mean electrostatic potential, HSE06's valence-band top lies 0.19 eV below r²SCAN+rVV10's, and its conduction-band bottom 0.21 eV above r²SCAN+rVV10's, whose gap is 0.52 eV with the supercell's settings. Unless it is said below, a deep level stays put while those edges move, so its depth changes by that edge's shift.", "The level (0/−1) is shallow: no deeper state of its hole was found by a search that began in PBEsol, and a hydrogen-like model with a calculated band mass of 0.38 free-electron masses binds it by roughly 0.036 eV.", "At a charge of −1, it has 3 S at 2.50 Å and 1 As at 2.60 Å, where Cd had 3 S at 2.59 Å and 1 As at 2.61 Å.", "These energies put the crystal 20 meV per atom above its competing phases of other formulas, which is within the functional's error, so it is taken as level with them, which narrows the chemical potentials' range or fixes them.", "With the Fermi level at the valence-band top, the formation energy is 2.77 eV at a charge of +1. By these runs that charge is never stable, and in a larger cell the defect may not keep it.", "The remaining notes are on the crystal's structure and ground state.", "At its size, the gap in r²SCAN+rVV10 is typically 20 to 40% too narrow, by our tests, and can be under half the real one."]}, "run_times": {"this_property": ["Our DFT code, r²SCAN single point, 2 runs (4 atoms): 3 s (108 k-points) and 4 s (392 k-points) on 4 vCPUs.", "Our DFT code, r²SCAN single point with band energies, 4 runs (4 atoms, 242 k-points): from 5 s (bands at 19 k-points) to 9 s (bands at 150 k-points) on 4 vCPUs (Intel Xeon), summing to 28 s.", "Our DFT code, HSE06 single point with band energies (4 atoms, 196 k-points, bands at 1 k-point): 35 s on 16 vCPUs (AMD EPYC).", "Our DFT code, r²SCAN single point with band energies (4 atoms, 196 k-points, bands at 4 k-points): 7 s on 4 vCPUs (AMD EPYC).", "Our DFT code, r²SCAN DFPT Γ-point phonons, permittivity and Born charges with their ground state (4 atoms, 392 k-points, further k-points of its own for the field's response): 40 s on 16 vCPUs (AMD EPYC).", "pydefect, finite-size charge corrections, 8 runs: 2 s each on 4 vCPUs (AMD EPYC), summing to 16 s.", "Its runs, timed or not, include those on the perfect crystal, and any on an element, but not those behind its hull of competing phases."]}}